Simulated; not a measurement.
{"formula": "BaLa2S4", "space_group": "Pnma", "property": "effective masses", "method": {"name": "r²SCAN+rVV10 without spin–orbit coupling or phonons, as the bare bands' conductivity masses, averaged over each edge's carriers at 300 K", "program": "The DFT code and BoltzTraP2 26.3.1", "known_error": "In our tests against HSE06 with spin–orbit coupling, r²SCAN's mean masses were 8% off for the electrons of 12 semiconductors and 13% off for the holes of nine, which were mostly too light."}, "notes": ["A carrier's mass is the harmonic mean over directions.", "The distance to the next band is the least at one k-point, among the states within 0.1 eV of the edge.", "The remaining notes are on the crystal's structure and ground state.", "The gap in r²SCAN+rVV10 is typically 20 to 30% too narrow, by our tests."], "structure": {"cell": {"a": 11.976, "b": 4.318, "c": 14.998}, "sites": [["Ba", "4c", 0.236, 0.25, 0.1559], ["La", "4c", 0.3951, 0.25, 0.3995], ["La", "4c", 0.4379, 0.25, 0.8888], ["S", "4c", -0.0037, 0.25, 0.2815], ["S", "4c", 0.1503, 0.25, 0.5085], ["S", "4c", 0.2253, 0.25, 0.8116], ["S", "4c", 0.4406, 0.25, 0.5855]], "relaxed_in": "r²SCAN+rVV10", "starting_structure": "a calculated one from the Alexandria database"}, "values": {"electron_mass_mₑ": 0.7, "electron_masses_by_direction_mₑ": {"along b": 0.63, "along c": 0.64, "along a": 0.88}, "electron_density_of_states_mass_mₑ": 0.69, "effective_density_of_conduction_states_at_300_K_per_cm3": 1.4e+19, "conduction_bottom_at": "Γ", "distance_to_the_next_conduction_band_eV": 0.25, "hole_mass_mₑ": 2.5, "hole_masses_by_direction_mₑ": {"along a": 1.8, "along b": 2.2, "along c": 4.9}, "hole_density_of_states_mass_mₑ": 2.6, "effective_density_of_valence_states_at_300_K_per_cm3": 1.1e+20, "valence_top_at": "Γ", "distance_to_the_next_valence_band_eV": 0.0}, "ground_state": {"method": "r²SCAN+rVV10", "program": "dft", "energy_above_hull_meV_per_atom": 0, "magnetic_order": "none"}, "run_times": {"this_property": ["r²SCAN+rVV10 single point with band energies, 6 runs (28 atoms, 12 k-points): from 21 s (bands at 24 k-points) to 2.9 min (bands at 320 k-points) on 16 vCPUs (AMD EPYC), summing to 9.7 min.", "BoltzTraP2, band interpolation and Boltzmann transport (28 atoms, 10 bands, 342 irreducible k-points): 8 s on 4 vCPUs (AMD EPYC).", "Together these used 2.6 vCPU-hours."]}}